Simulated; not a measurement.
{"formula": "Y4ZrAs5", "space_group": "I4/m", "property": "Bader charges", "method": {"name": "r²SCAN, with Bader's analysis of the density", "program": "our DFT code", "known_error": "In our tests on over 100 crystals, our DFT code's and VASP's mean charges of an element differed by 0.01 e in the median, and by about 0.3 e at most, in perchlorates, where our DFT code's match a calculation with all the electrons."}, "notes": ["A Bader charge is not an oxidation state: in a salt it's usually smaller, and in an alloy it also counts how the atoms share the space.", "Our own script averages the atoms' charges, and gives any maximum of the density on a bond between two like atoms of a non-metal or metalloid to those atoms.", "Electrons between the atoms, as in an electride, count as an atom's unless the density has a maximum there."], "structure": {"cell": {"a": 9.068, "c": 5.739}, "sites": [["Y", "8h", 0.1996, 0.4025, 0], ["Zr", "2a", 0, 0, 0], ["As", "2b", 0, 0, 0.5], ["As", "8h", 0.0975, 0.7087, 0]], "relaxed_in": "r²SCAN", "starting_structure": "a calculated one from the Alexandria database"}, "values": {"mean_charges_e": {"Y": 1.79, "Zr": 1.81, "As": -1.79}, "mean_basin_volumes_Å3": {"Y": 15.3, "Zr": 15.3, "As": 31.9}}, "ground_state": {"method": "r²SCAN", "program": "our DFT code", "energy_above_hull_meV_per_atom": 16, "magnetic_order": "none"}, "run_times": {"this_property": ["Our DFT code, r²SCAN single point with Bader charges (10 atoms, 384 k-points): 32 s on 4 vCPUs (AMD EPYC)."]}}